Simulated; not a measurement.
{"formula": "RbFeMo2O8", "space_group": "P-3m1", "property": "relaxed structure and ground state", "method": {"name": "r²SCAN0", "program": "dft", "in_general": "The crystal is relaxed with density functional theory in a plane-wave PAW code, using r²SCAN0, a hybrid of r²SCAN with a quarter of exact exchange, with spin. DFT starts from a learned potential's guess (PET-MAD or PET-OMat) where that lies near the starting structure, and from the starting structure too where the guess goes far. A few collinear magnetic orders are tried wherever a moment survives, and the relaxation keeps the starting symmetry unless such an order lowers it. All this is at 0 K, for perfectly ordered crystals, without zero-point energy, spin–orbit coupling, a Hubbard U or long-range dispersion forces. Here r²SCAN relaxes each crystal first and searches its magnetic orders. r²SCAN0 then relaxes it again on a coarser k-mesh, and its energy is corrected to the usual mesh by the change that r²SCAN shows between the two. In HSE06, where we tested it, that leaves an error of about 2 meV per atom in an insulator, and up to 20 in a metal. Where both functionals give a crystal no moments and a gap of over 0.15 eV, and r²SCAN shows that the coarser mesh displaces its structure, that is corrected in the same way."}, "values": {"volume_Å3_per_atom": 17.29, "density_g_per_cm3": 3.69, "formation_energy_eV_per_atom": -2.116, "band_gap_eV": 5.32, "least_direct_gap_eV": 5.33, "magnetic_order": "antiferromagnetic", "net_spin_moment_μB_per_formula_unit": 0.0, "largest_atomic_spin_moment_μB": 4.15}, "structure": {"cell": {"a": 5.666, "c": 7.462}, "sites": [["Rb", "1a", 0, 0, 0], ["Fe", "1b", 0, 0, 0.5], ["Mo", "2d", "1/3", "2/3", 0.269], ["O", "2d", "1/3", "2/3", 0.041], ["O", "6i", 0.1628, 0.8372, 0.3425]], "relaxed_in": "r²SCAN0", "starting_structure": "a calculated one from the Materials Project", "before_relaxation": {"space_group": "P-3m1", "cell": {"a": 5.788, "c": 7.877}, "sites": [["Rb", "1a", 0, 0, 0], ["Fe", "1b", 0, 0, 0.5], ["Mo", "2d", "1/3", "2/3", 0.2791], ["O", "2d", "1/3", "2/3", 0.0568], ["O", "6i", 0.1614, 0.8386, 0.3486]]}}, "notes_on_the_results": {"notes": ["Relaxed RbFeMo₂O₈: space group P-3m1, 12 atoms in the primitive cell, 17.29 Å³ per atom, 3.69 g/cm³", "Neighbours: Rb has 12 O (6 at 3.01 and 6 at 3.29 Å). Fe has 6 O at 1.98 Å [FeO₆ octahedron]. Mo has 4 O (1 at 1.70 and 3 at 1.76 Å) [MoO₄ tetrahedron]. O1 has 1 Mo at 1.70 Å and 3 Rb at 3.29 Å. O2 has 1 Mo at 1.76 Å, 1 Fe at 1.98 Å (Mo–O–Fe 162°) and 1 Rb at 3.01 Å. The shortest Fe–Mo distance is 3.70 Å, Rb–Fe 3.73 Å and Rb–Mo 3.84 Å.", "Formation energy: −2.116 eV per atom, from bcc Rb (space group Im-3m), ferromagnetic bcc Fe (space group Im-3m), bcc Mo (space group Im-3m) and O₂ molecules.", "Magnetism: undecided, since r²SCAN0 can't rank its best parallel and opposed orders. The results here are for the one that is antiferromagnetic, with no net moment. Spins are opposed in 2/3 of the Fe–Fe pairs at 5.67 Å and in all at 7.46 Å. The spins form alternating (011) layers, 4.1 Å apart. The moments within atomic spheres, whose radii are about 0.4 of each atom's shortest bond and so grow with it, are Fe ±4.15, O2 ±0.06 μB. r²SCAN searched the magnetic orders from five collinear starts, and its best with opposed spins was then relaxed in r²SCAN0 too. In r²SCAN0 that lies 0.6 meV per Fe above parallel spins, which is too little to rank them. The order that can't be ranked against this one has a net moment. r²SCAN favours opposed spins, so an order that wasn't run in r²SCAN0 may lie lower than either. So that difference isn't given as the energy between orders. In r²SCAN itself, the best order with opposed spins lies 3.9 meV per Fe below parallel spins.", "r²SCAN had relaxed the crystal to 17.49 Å³ per atom.", "Band gap (r²SCAN0): 5.32 eV, indirect. The least direct gap is 5.33 eV. That is in the zone of the magnetic cell, which is twice as large as the crystal's primitive cell and folds its bands. On this structure r²SCAN's gap is 2.13 eV, and its least direct gap is 2.17 eV."]}, "run_times": {"this_calculation": ["r²SCAN single point, 11 runs: from 6 s (12 atoms, 36 k-points, light settings) to 19 s (24 atoms, 24 k-points, spin-polarised, light settings) on 4 vCPUs (AMD EPYC), summing to 2.3 min.", "r²SCAN single point, 3 runs (spin-polarised): from 5 s (12 atoms, 288 k-points) to 15 s (24 atoms, 144 k-points) on 16 vCPUs (AMD EPYC), summing to 33 s.", "r²SCAN relaxation (12 atoms, 48 k-points, spin-polarised, 7 steps): 17 s on 4 vCPUs (AMD EPYC).", "r²SCAN0 single point, 2 runs (spin-polarised): 36 s (12 atoms, 48 k-points) and 70 s (24 atoms, 24 k-points) on 16 vCPUs (AMD EPYC).", "PBEsol+U single point, 2 runs (spin-polarised): 8 s (12 atoms, 18 k-points) and 10 s (24 atoms, 9 k-points) on 4 vCPUs.", "r²SCAN0 single point, 2 runs (spin-polarised): 1.9 min (12 atoms, 48 k-points) and 6.0 min (24 atoms, 24 k-points) on 16 vCPUs (AMD EPYC).", "r²SCAN0 relaxation, 2 runs (spin-polarised): 67 s (12 atoms, 48 k-points, 5 steps) and 2.1 min (24 atoms, 24 k-points, 6 steps) on 16 vCPUs (AMD EPYC).", "r²SCAN single point with band energies, 3 runs (24 atoms, 108 k-points, spin-polarised): from 17 s (bands at 15 k-points) to 30 s (bands at 76 k-points) on 16 vCPUs, summing to 69 s.", "r²SCAN0 single point with band energies (24 atoms, 30 k-points, bands at 7 k-points, spin-polarised): 2.5 min on 16 vCPUs (AMD EPYC).", "Together these used 4.7 vCPU-hours."]}}